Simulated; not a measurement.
{"formula": "RbSnAs", "space_group": "P3m1", "property": "refractive index and optical absorption", "method": {"name": "r²SCAN+rVV10 by independent particles, moved to HSE06's gap, without excitons, local fields, phonons or spin–orbit coupling", "program": "dft", "known_error": "In our tests on 54 crystals with direct gaps over 1.2 eV, it missed the refractive index measured below the gap by 3% on average, while Abbe numbers were about a quarter too high, and absorption near the edge was often only half the measured."}, "caution": "The crystal's structure or ground state is in some doubt; see the notes after the results.", "values": {"refractive_index_at_long_wavelengths": 3.07, "electronic_permittivity": 9.43, "refractive_index_at_589_nm": 3.54, "refractive_index_at_589_nm_by_polarisation": {"across c": 3.87, "along c": 2.8}, "birefringence_at_long_wavelengths": 0.285, "birefringence_at_589_nm": 1.065, "abbe_number": null, "onset_of_direct_absorption_at_1_per_μm_eV": 0.9, "onset_above_band_gap_eV": 0.16, "onset_of_direct_absorption_at_10_per_μm_eV": 1.86, "direct_absorption_at_589_nm_per_μm": 15, "efficiency_of_an_ideal_solar_cell_0.5_μm_thick_by_direct_absorption_percent": 20.3}, "structure": {"cell": {"a": 4.153, "c": 6.653}, "sites": [["Rb", "1a", 0, 0, 0], ["Sn", "1b", "1/3", "2/3", 0.4428], ["As", "1c", "2/3", "1/3", 0.6392]], "relaxed_in": "r²SCAN+rVV10", "starting_structure": "a calculated one from the Alexandria database"}, "ground_state": {"method": "r²SCAN+rVV10", "program": "dft", "energy_above_hull_meV_per_atom": 12, "magnetic_order": "none"}, "notes_on_the_results": {"notes": ["Every transition is moved up by 0.16 eV, which makes the least direct gap 0.75 eV, as in HSE06. That is also its band gap, to within 0.02 eV.", "The transition across r²SCAN+rVV10's least direct gap, at A, is allowed: its Kane energy 2|p|²/m is 1.75 eV, as a mean over polarisations (0.00 across c and 5.2 along c).", "Some polarisation reaches 1 per μm at 0.76 eV, and at 1.55 eV all of them do, a spread of 0.78 eV. By axis, it is first reached at 1.55 eV across c and 0.76 eV along c.", "Up to 8 eV, the mean ε₂, smoothed by 0.1 eV, has a peak of 15 at 3.8 eV.", "Light of 589 nm lies above the direct gap, so the index there is the real part of a complex one, which we haven't tested and which can change fast with the wavelength. The mean index doesn't rise from 656 nm to 486, where it is 3.74 and 3.46, so it has no Abbe number.", "Sunlight (AM1.5G) offers 58.6 mA/cm² above the band gap of 0.74 eV, of which a film 500 nm thick on a mirror, with no reflection at its front, absorbs 48.7. With only the radiative loss of a perfect absorber with that gap, a film's efficiency would be 20.3%.", "Spin–orbit coupling, which is left out, narrows the band gap by 0.06 eV, but hardly changes the least direct one.", "The onsets share the error of HSE06's gap. In our tests on 27 semiconductors to which it gave under 1 eV, HSE06 missed the measured gap by 0.2 eV on average.", "The remaining notes are on the crystal's structure and ground state.", "The crystal lies 12 meV per atom above another structure of this formula, one built by analogy with a form of KSnAs, in space group P6_3mc.", "At its size, the gap in r²SCAN+rVV10 is typically 20 to 40% too narrow, by our tests, and can be under half the real one."]}, "run_times": {"this_property": ["HSE06 single point with band energies (3 atoms, 196 k-points, bands at 2 k-points): 19 s on 16 vCPUs (Intel Xeon).", "r²SCAN+rVV10 single point with independent-particle optics (3 atoms, 450 k-points, 37 bands, k·p interpolation between the k-points): 25 s on 4 vCPUs (Intel Xeon).", "r²SCAN+rVV10 single point with independent-particle optics (3 atoms, 450 k-points, 1 k-point for the optics, 6 empty bands): 17 s on 4 vCPUs (Intel Xeon).", "Together these used 7.9 vCPU-minutes."]}}